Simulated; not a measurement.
{"series": "Wet etching of SiH₂(SiH₃)–Br, with 3 further water molecules", "what_changes": "the etchant", "about": "These values are gathered from the members' own records, and the series may have further members that aren't given here. A pair of members is compared in the methods that have both. The methods disagree on it if two put it in opposite orders, each by more than any stated margin, and it's otherwise too close to tell if one is within that margin. Signs are counted likewise. A percentage is null where the mean size is within the margin. Agreement between methods doesn't show that they're right.", "quantities": [{"quantity": "the free-energy barrier at 25 °C, in kJ/mol, as the largest rise from the separate reactants, their complex or an intermediate", "methods_and_checks": ["Each cluster is a free molecule, whose name gives the bond that breaks after a dash, or as atoms 1 and 2 of its SMILES, and one step's rate isn't a film's etch rate. The functionals' values are def2-TZVPD single points by PySCF 2.15.1, in SMD water unless another continuum is named, on B3LYP-D4's structures, which a learned potential proposed, and with B3LYP-D4's vibrations. Any CCSD(T) is Psi4 1.11's DLPNO, with MP2's correction to the basis limit and ωB97M-V's solvation. The separate reactants are the cluster alone, and the etchant with its waters, each at 1 mol/L but for water, which is pure. Every method's barrier is along the path whose top is the lowest found by ωB97M-V, though it may start from a minimum beside that path, and every method's highest free energy is on that same path, which needn't be the lowest by the other methods. These calculations missed their check against measurements. ωB97M-V's barriers are 13 kJ/mol (17%) off on average for molecules in water, and order 49 of 53 clearly different pairs rightly, but its differences are about as far off as the measured ones are large. Against films' etch rates it's 27 kJ/mol (30%) off for Si, Ge and their compounds, and 44 (54%) too low for metals' oxides. It orders only 24 of 35 clear pairs of films rightly, and wrongly makes nitride faster than silica in dilute HF, and Ge slower than Si in H₂O₂.", {"for": ["OH⁻", "H₃O⁺ (hydrolysis)", "water, helped by HF"], "about": "Water's own path also runs in such a bath, so a barrier above water's doesn't mean that this etchant slows the step."}, {"for": ["H₃O⁺ (hydrolysis)"], "about": "H₃O⁺ has to stay beside the bond, and one of its own few waters attacks, so its barrier is probably higher than in a bath. "}], "members": [{"member": "water", "note": "Associative. Its record lists a doubt.", "ωB97M-V": 24.5, "PBE0-D3(BJ)": 24.9, "r²SCAN-D4": 24.1, "LC-ωPBE-D3(BJ)": 24.5, "CCSD(T)": 26.9, "ωB97M-V in C-PCM": 28.2}, {"member": "OH⁻", "note": "Direct. Its record lists a doubt.", "ωB97M-V": 31.1, "PBE0-D3(BJ)": 33.5, "r²SCAN-D4": 30.5, "LC-ωPBE-D3(BJ)": 32.5, "CCSD(T)": 33.9, "ωB97M-V in C-PCM": 35.9}, {"member": "H₃O⁺ (hydrolysis)", "note": "Associative. Its record lists a doubt.", "PBE0-D3(BJ)": 54.8, "r²SCAN-D4": 55.0, "LC-ωPBE-D3(BJ)": 56.4, "CCSD(T)": 67.0, "ωB97M-V in C-PCM": 69.2}, {"member": "HF", "note": "Associative. Its record lists a doubt.", "ωB97M-V": 29.3, "PBE0-D3(BJ)": 31.7, "r²SCAN-D4": 30.4, "LC-ωPBE-D3(BJ)": 31.9, "CCSD(T)": 36.2, "ωB97M-V in C-PCM": 33.6}, {"member": "F⁻", "note": "Associative. Its record lists a doubt.", "ωB97M-V": 30.7, "PBE0-D3(BJ)": 34.9, "r²SCAN-D4": 30.6, "LC-ωPBE-D3(BJ)": 34.0, "CCSD(T)": 34.4, "ωB97M-V in C-PCM": 35.1}, {"member": "HF₂⁻", "note": "Associative. Its record lists a doubt.", "ωB97M-V": 35.6, "PBE0-D3(BJ)": 37.1, "r²SCAN-D4": 32.5, "LC-ωPBE-D3(BJ)": 38.5, "CCSD(T)": 39.5, "ωB97M-V in C-PCM": 38.4}, {"member": "water, helped by HF", "note": "Associative. Its record lists a doubt.", "ωB97M-V": 32.1, "PBE0-D3(BJ)": 32.0, "r²SCAN-D4": 31.7, "LC-ωPBE-D3(BJ)": 31.6, "ωB97M-V in C-PCM": 35.9}]}, {"quantity": "the path's highest free energy above the separate reactants at 25 °C, in kJ/mol", "methods_and_checks": ["Each cluster is a free molecule, whose name gives the bond that breaks after a dash, or as atoms 1 and 2 of its SMILES, and one step's rate isn't a film's etch rate. The functionals' values are def2-TZVPD single points by PySCF 2.15.1, in SMD water unless another continuum is named, on B3LYP-D4's structures, which a learned potential proposed, and with B3LYP-D4's vibrations. Any CCSD(T) is Psi4 1.11's DLPNO, with MP2's correction to the basis limit and ωB97M-V's solvation. The separate reactants are the cluster alone, and the etchant with its waters, each at 1 mol/L but for water, which is pure. Every method's barrier is along the path whose top is the lowest found by ωB97M-V, though it may start from a minimum beside that path, and every method's highest free energy is on that same path, which needn't be the lowest by the other methods. These calculations missed their check against measurements. ωB97M-V's barriers are 13 kJ/mol (17%) off on average for molecules in water, and order 49 of 53 clearly different pairs rightly, but its differences are about as far off as the measured ones are large. Against films' etch rates it's 27 kJ/mol (30%) off for Si, Ge and their compounds, and 44 (54%) too low for metals' oxides. It orders only 24 of 35 clear pairs of films rightly, and wrongly makes nitride faster than silica in dilute HF, and Ge slower than Si in H₂O₂.", {"for": ["OH⁻", "H₃O⁺ (hydrolysis)", "water, helped by HF"], "about": "Water's own path also runs in such a bath, so a barrier above water's doesn't mean that this etchant slows the step."}, {"for": ["H₃O⁺ (hydrolysis)"], "about": "H₃O⁺ has to stay beside the bond, and one of its own few waters attacks, so its barrier is probably higher than in a bath. "}], "members": [{"member": "water", "ωB97M-V": 24.5, "PBE0-D3(BJ)": 24.9, "r²SCAN-D4": 24.1, "LC-ωPBE-D3(BJ)": 24.5, "CCSD(T)": 26.9, "ωB97M-V in C-PCM": 28.2}, {"member": "OH⁻", "ωB97M-V": 31.1, "PBE0-D3(BJ)": 33.5, "r²SCAN-D4": 30.5, "LC-ωPBE-D3(BJ)": 32.5, "CCSD(T)": 33.9, "ωB97M-V in C-PCM": 35.9}, {"member": "H₃O⁺ (hydrolysis)", "PBE0-D3(BJ)": 54.8, "r²SCAN-D4": 55.0, "LC-ωPBE-D3(BJ)": 56.4, "CCSD(T)": 67.0, "ωB97M-V in C-PCM": 69.2}, {"member": "HF", "ωB97M-V": 29.3, "PBE0-D3(BJ)": 31.7, "r²SCAN-D4": 30.4, "LC-ωPBE-D3(BJ)": 31.9, "CCSD(T)": 36.2, "ωB97M-V in C-PCM": 33.6}, {"member": "F⁻", "ωB97M-V": 30.7, "PBE0-D3(BJ)": 34.9, "r²SCAN-D4": 30.6, "LC-ωPBE-D3(BJ)": 34.0, "CCSD(T)": 34.4, "ωB97M-V in C-PCM": 35.1}, {"member": "HF₂⁻", "ωB97M-V": 35.6, "PBE0-D3(BJ)": 37.1, "r²SCAN-D4": 32.5, "LC-ωPBE-D3(BJ)": 38.5, "CCSD(T)": 39.5, "ωB97M-V in C-PCM": 38.4}, {"member": "water, helped by HF", "ωB97M-V": 32.1, "PBE0-D3(BJ)": 32.0, "r²SCAN-D4": 31.7, "LC-ωPBE-D3(BJ)": 31.6, "ωB97M-V in C-PCM": 35.9}]}, {"quantity": "the free energy of the whole reaction with the neutral reagent, between separate molecules with no explicit water at 25 °C, in kJ/mol", "methods_and_checks": ["Each cluster is a free molecule, whose name gives the bond that breaks after a dash, or as atoms 1 and 2 of its SMILES, and one step's rate isn't a film's etch rate. The functionals' values are def2-TZVPD single points by PySCF 2.15.1, in SMD water unless another continuum is named, on B3LYP-D4's structures, which a learned potential proposed, and with B3LYP-D4's vibrations. Any CCSD(T) is Psi4 1.11's DLPNO, with MP2's correction to the basis limit and ωB97M-V's solvation. The separate reactants are the cluster alone, and the etchant with its waters, each at 1 mol/L but for water, which is pure.", "Against eight measured equilibria, ωB97M-V's net reactions are 28 kJ/mol (109%) too favourable for the four in which HF replaces a borate's OH, and 6 (47%) off on average for the rest.", {"for": ["HF"], "about": "Against the NBS tables (Wagman et al., J. Phys. Chem. Ref. Data 11, Suppl. 2, 1982), ωB97M-V in SMD hydrates a lone HF 14 kJ/mol (43%) too weakly, and a water 4 kJ/mol (16%) too strongly, which by itself makes the side with HF too high."}], "members": [{"member": "water", "ωB97M-V": 11.7, "PBE0-D3(BJ)": 19.7, "r²SCAN-D4": 11.9, "LC-ωPBE-D3(BJ)": 14.2, "CCSD(T)": 14.3, "ωB97M-V in C-PCM": 5.1}, {"member": "HF", "ωB97M-V": -20.3, "PBE0-D3(BJ)": -10.6, "r²SCAN-D4": -21.5, "LC-ωPBE-D3(BJ)": -16.7, "CCSD(T)": -17.6, "ωB97M-V in C-PCM": -24.1}], "agreement": {"margin": 4.0, "all methods": {"on_each_member's_sign": {"agree": 2, "disagree": 0}, "on_each_pair's_order": {"agree": 1, "disagree": 0}}, "PBE0-D3(BJ) against ωB97M-V": {"on_each_member's_sign": {"agree": 2, "disagree": 0}, "on_each_pair's_order": {"agree": 1, "disagree": 0}, "mean_difference": 8.85, "mean_absolute_difference_as_percent_of_the_mean_size": 55.3, "mean_absolute_difference_in_changes_between_members_as_percent_of_their_mean_size": 5.3}, "r²SCAN-D4 against ωB97M-V": {"on_each_member's_sign": {"agree": 2, "disagree": 0}, "on_each_pair's_order": {"agree": 1, "disagree": 0}, "mean_difference": -0.5, "mean_absolute_difference_as_percent_of_the_mean_size": 4.4, "mean_absolute_difference_in_changes_between_members_as_percent_of_their_mean_size": 4.4}, "LC-ωPBE-D3(BJ) against ωB97M-V": {"on_each_member's_sign": {"agree": 2, "disagree": 0}, "on_each_pair's_order": {"agree": 1, "disagree": 0}, "mean_difference": 3.05, "mean_absolute_difference_as_percent_of_the_mean_size": 19.1, "mean_absolute_difference_in_changes_between_members_as_percent_of_their_mean_size": 3.4}, "CCSD(T) against ωB97M-V": {"on_each_member's_sign": {"agree": 2, "disagree": 0}, "on_each_pair's_order": {"agree": 1, "disagree": 0}, "mean_difference": 2.65, "mean_absolute_difference_as_percent_of_the_mean_size": 16.6, "mean_absolute_difference_in_changes_between_members_as_percent_of_their_mean_size": 0.3}, "ωB97M-V in C-PCM against ωB97M-V": {"on_each_member's_sign": {"agree": 2, "disagree": 0}, "on_each_pair's_order": {"agree": 1, "disagree": 0}, "mean_difference": -5.2, "mean_absolute_difference_as_percent_of_the_mean_size": 32.5, "mean_absolute_difference_in_changes_between_members_as_percent_of_their_mean_size": 8.7}}}]}